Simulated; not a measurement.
{"material": "amorphous Si₈₅H₈C₇ at 2.114 g/cm³", "family": "covalent amorphous films", "design": {"base": "Si", "second": "C", "second_percent": 7, "third": "H", "third_percent": 8, "fourth": null, "fourth_percent": 0, "packing": 91}, "nominal_atomic_percent": {"C": 7.0, "H": 8.0, "Si": 85.0}, "method": "One cell of this glass, which learned potentials quenched from the melt and DFT then relaxed. One cell's values scatter about the glass's. Springs hindered gas molecules from forming while it was hot, and where there is Si they also hinder any O from bonding to C or H. The density is an input. So fast a quench leaves far more dangling bonds than a real film has, and the composition may really crystallise or unmix. VASP then calculated the cells in r²SCAN+rVV10 at one k-point, without spin. A cell counts as relaxed if no force is over 0.15 eV/Å. A learned potential proposes how the ions follow a strain or a field, and directions in which it slides are pinned. That can leave one cell's modulus a fifth too high. The moduli are Voigt's averages, an upper bound. Neighbours are counted within 0.4 Å of the sum of their covalent radii but not across four-membered rings, and their means are over the atoms other than hydrogen. The mean bond length averages each kind of bond's median, and leaves out bonds to hydrogen. The formation energy is from the elements' crystals and molecules, whose runs had their own cutoff and k-meshes, with no correction. The electrons' responses are plain r²SCAN's. The spectrum is of independent electrons on a finer mesh, with the empty bands raised by HSE06's shift. The index is at 633 nm, from ε∞ in a finite field, with that spectrum's dispersion. A defect's absorption can pull a cell's index below √ε∞.", "check_against_measurements": {"summary": "Against measurements on deposited films, at their measured densities, this method's mean error, and its root-mean-square error in a change, were: Young's modulus 15% high and 31% (9 cases, and 4 with no value); index 31% high and 76% (10 cases, and 7 with no value); dielectric constant κ 4% low and 23% (13 cases, and 1 with no value). Over amorphous materials of all sorts, they were 1% high and 2% for 50 bond lengths, and 1% high and 13% for 53 coordination numbers. The index did no better than predicting no change. No formation energy or thermal conductivity was compared.", "properties": {"Young's modulus": {"bar": "missed, with an error in a change of 31%, against a bar of 22% and 143% for predicting no change", "least_change_taken_as_resolved": "37%"}, "dielectric constant κ": {"bar": "missed, with an error in a change of 23%, against a bar of 15% and 40% for predicting no change", "least_change_taken_as_resolved": "27%"}, "mean bond length": {"bar": "missed, with an error in a change of 2.7% among films, against a bar of 2% and 22% for predicting no change", "least_change_taken_as_resolved": "4%"}, "mean coordination number": {"bar": "missed, with an error in a change of 13% (15% among films), against a bar of 10% and 69% for predicting no change", "least_change_taken_as_resolved": "17%"}}, "failed": {"refractive index": "an error in a change of 76%, against a bar of 3.5% and 18% for predicting no change"}}, "atoms_in_the_cell": {"C": 7, "H": 10, "Si": 91}, "density_g_per_cm3": 2.114, "youngs_modulus_gpa": 92.911, "mean_coordination": 3.898, "mean_bond_length_angstrom": 2.335, "formation_energy_ev_per_atom": 0.284, "pressure_gpa": -2.038, "bulk_modulus_gpa": 55.263, "shear_modulus_gpa": 38.085, "hse06_gap_between_levels_at_gamma_ev": 0.135, "failures": ["It gave no response to a field. Its gap in r²SCAN is under 0.25 eV, which is too narrow for a finite field."], "structure_from_the_learned_potential": {"cubic_cell_side_angstrom": 12.768, "positions_angstrom": {"C": [[5.008, 1.934, 6.893], [4.32, 11.819, 10.698], [3.857, 0.018, 9.62], [5.941, 1.069, 7.344], [5.283, 3.382, 7.046], [6.492, 3.14, 3.34], [5.415, 4.366, 6.125]], "H": [[7.806, 7.892, 9.383], [4.171, 1.038, 9.857], [4.341, 12.534, 8.68], [4.091, 12.195, 11.696], [5.693, 0.006, 7.294], [5.505, 3.639, 8.091], [3.867, 10.829, 10.599], [5.401, 11.675, 10.652], [5.871, 6.027, 8.234], [4.633, 9.609, 8.55]], "Si": [[2.791, 4.142, 4.329], [7.536, 12.687, 4.681], [9.739, 1.419, 2.948], [10.098, 5.894, 5.036], [10.906, 11.715, 6.64], [3.382, 10.825, 1.217], [0.713, 9.816, 11.449], [6.093, 6.003, 6.759], [0.906, 12.249, 11.446], [0.504, 12.13, 2.78], [9.771, 10.201, 12.692], [9.75, 10.126, 2.248], [5.363, 12.035, 4.184], [3.3, 7.116, 9.998], [1.041, 3.808, 8.102], [1.413, 1.469, 7.552], [6.941, 0.089, 1.194], [7.489, 10.127, 7.255], [11.798, 9.908, 5.287], [0.425, 6.353, 2.393], [11.698, 11.295, 8.812], [2.819, 9.411, 3.058], [1.948, 12.651, 0.908], [3.99, 7.671, 12.187], [0.845, 8.599, 2.108], [1.695, 5.111, 0.748], [5.548, 11.153, 1.99], [5.894, 2.231, 1.707], [2.257, 9.058, 0.233], [1.968, 3.43, 2.307], [4.696, 8.017, 3.564], [8.543, 12.181, 6.751], [8.36, 8.494, 3.262], [11.534, 3.604, 0.958], [11.438, 3.765, 8.482], [8.308, 8.595, 5.648], [1.619, 6.217, 4.507], [7.859, 2.226, 4.293], [10.012, 1.895, 0.623], [8.981, 3.094, 11.523], [2.177, 7.747, 6.222], [11.69, 4.131, 4.934], [1.228, 10.747, 8.321], [12.167, 0.873, 6.171], [7.157, 4.777, 2.416], [0.037, 4.689, 11.716], [1.536, 5.482, 9.715], [10.534, 8.031, 5.903], [7.045, 3.848, 0.241], [10.019, 12.558, 12.173], [2.003, 12.711, 9.339], [6.35, 8.958, 2.15], [7.691, 1.351, 7.955], [11.349, 2.727, 10.573], [6.284, 8.341, 12.579], [8.479, 2.998, 6.444], [11.095, 6.428, 12.084], [10.951, 5.814, 1.579], [5.123, 4.089, 4.289], [4.668, 7.822, 5.963], [11.982, 1.023, 3.802], [3.502, 0.658, 3.953], [2.21, 11.272, 4.351], [7.04, 6.177, 11.792], [1.694, 8.829, 9.558], [11.631, 0.28, 10.578], [5.036, 5.842, 2.684], [1.246, 9.973, 6.088], [1.028, 4.386, 5.85], [8.26, 9.322, 9.366], [9.174, 5.491, 10.963], [9.935, 5.626, 8.661], [5.135, 9.811, 7.159], [12.552, 3.076, 2.983], [10.614, 9.293, 9.444], [11.213, 7.521, 8.06], [10.773, 2.69, 6.532], [7.447, 1.726, 10.315], [0.778, 7.172, 8.208], [4.021, 5.602, 0.487], [11.337, 8.799, 11.608], [7.691, 12.557, 11.716], [12.007, 10.158, 2.918], [9.051, 6.197, 2.963], [8.647, 12.156, 2.712], [8.489, 5.355, 6.739], [3.423, 1.081, 6.262], [3.371, 1.649, 1.823], [3.989, 11.512, 5.985], [7.653, 10.114, 11.529], [5.36, 4.605, 11.474]]}}, "structure_relaxed_by_dft": {"cubic_cell_side_angstrom": 12.768, "positions_angstrom": {"C": [[4.926, 1.901, 6.901], [4.304, 11.809, 10.781], [3.912, 12.764, 9.659], [5.889, 1.039, 7.313], [5.194, 3.35, 7.077], [6.416, 3.145, 3.313], [5.398, 4.339, 6.163]], "H": [[7.807, 7.842, 9.38], [4.227, 1.022, 9.889], [4.437, 12.481, 8.746], [4.053, 12.219, 11.765], [5.66, 12.739, 7.267], [5.35, 3.606, 8.134], [3.815, 10.831, 10.688], [5.383, 11.622, 10.778], [5.926, 5.976, 8.298], [4.897, 9.549, 8.721]], "Si": [[2.741, 4.121, 4.409], [7.449, 12.632, 4.656], [9.695, 1.432, 2.849], [10.128, 5.907, 5.017], [10.932, 11.71, 6.59], [3.301, 10.876, 1.306], [0.722, 9.873, 11.416], [6.104, 5.959, 6.811], [0.934, 12.29, 11.359], [0.304, 12.19, 2.571], [9.774, 10.162, 12.707], [9.695, 10.088, 2.242], [5.247, 11.891, 4.257], [3.409, 7.11, 9.981], [0.946, 3.76, 8.202], [1.371, 1.46, 7.556], [6.893, 0.087, 1.154], [7.597, 10.131, 7.263], [11.914, 9.951, 5.257], [0.399, 6.404, 2.546], [11.721, 11.127, 8.724], [2.729, 9.389, 3.131], [1.892, 12.72, 0.836], [3.985, 7.816, 12.196], [0.791, 8.606, 2.111], [1.77, 5.329, 0.926], [5.507, 11.159, 2.011], [5.805, 2.213, 1.694], [2.204, 9.13, 0.261], [2.005, 3.492, 2.323], [4.682, 8.083, 3.657], [8.571, 12.19, 6.708], [8.356, 8.467, 3.26], [11.653, 3.659, 0.764], [11.314, 3.644, 8.478], [8.573, 8.79, 5.593], [1.669, 6.236, 4.594], [7.791, 2.178, 4.214], [10.103, 1.934, 0.505], [8.751, 3.179, 11.698], [2.253, 7.774, 6.284], [11.718, 4.162, 4.849], [1.297, 10.733, 8.302], [12.159, 0.882, 6.114], [7.137, 4.786, 2.394], [0.225, 5.048, 11.896], [1.557, 5.463, 9.809], [10.713, 8.006, 5.89], [6.836, 3.844, 0.222], [10.107, 12.476, 12.269], [2.054, 12.698, 9.296], [6.326, 8.974, 2.187], [7.654, 1.379, 7.788], [10.52, 1.999, 9.965], [6.284, 8.435, 12.601], [8.466, 3.005, 6.32], [11.142, 6.548, 12.152], [10.969, 5.81, 1.597], [5.07, 4.102, 4.325], [4.73, 7.841, 6.072], [11.935, 1.08, 3.732], [3.48, 0.605, 3.969], [2.059, 11.467, 3.979], [7.029, 6.262, 11.789], [1.765, 8.844, 9.591], [11.567, 12.76, 10.504], [5.064, 5.921, 2.779], [1.68, 10.175, 6.022], [0.981, 4.431, 5.941], [8.312, 9.262, 9.357], [9.234, 5.488, 11.034], [9.891, 5.552, 8.677], [5.253, 9.811, 7.289], [12.57, 3.103, 2.872], [10.653, 9.169, 9.422], [11.257, 7.392, 8.062], [10.757, 2.708, 6.399], [8.176, 1.548, 10.072], [0.825, 7.184, 8.279], [4.036, 5.824, 0.616], [11.369, 8.855, 11.62], [7.824, 12.537, 11.704], [11.952, 10.173, 2.868], [9.043, 6.164, 2.949], [8.607, 12.152, 2.693], [8.498, 5.342, 6.702], [3.352, 1.018, 6.283], [3.335, 1.665, 1.849], [3.877, 11.364, 6.166], [7.704, 10.113, 11.501], [5.245, 4.808, 11.538]]}}, "run_times": ["melt and quenches on learned NEPs in LAMMPS, and an anneal on PET-MAD-S 1.6, 6 runs (103 to 108 atoms): 2,089 to 2,813 s each on 4 vCPUs (Intel Xeon).", "r²SCAN+rVV10 relaxation in VASP, 6 runs (103 to 108 atoms): 333 to 1,816 s each on 16 vCPUs (AMD EPYC, Intel Xeon).", "a step, with no result, 4 runs: 78 to 116 s each on 16 vCPUs (AMD EPYC, Intel Xeon).", "r²SCAN+rVV10 elastic constants in VASP, 6 runs (103 to 108 atoms): 717 to 2,361 s each on 16 vCPUs (AMD EPYC, Intel Xeon).", "HSE06 levels in VASP, 4 runs (103 to 108 atoms): 103 to 810 s each on 16 vCPUs (AMD EPYC, Intel Xeon).", "r²SCAN optical spectrum in VASP, 4 runs (103 to 108 atoms): 475 to 1,190 s each on 16 vCPUs (AMD EPYC, Intel Xeon)."]}